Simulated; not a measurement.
{"formula": "Na2Ca3B5O8(SO4)2(OH)2Cl", "space_group": "C2/c", "property": "point defect", "of": {"defect": "N on O's site", "site": ["O", "8f", 0.2471, 0.0446, 0.6223]}, "method": {"name": "r²SCAN supercell at one k-point, searched from several starting structures in PBEsol, corrected for its size, and set against HSE06's band edges", "program": "VASP 6.6.1, with our DFT code for the band edges and the permittivity, and pydefect 0.10.1 for the correction", "known_error": "Twenty-four acceptors' levels were 0.26 eV from measured ones on average, and mostly too deep; formation energies were 0.5 eV off for Schottky and Frenkel pairs, nearly all in halides, and a like calculation of neutral oxygen vacancies was 0.8 eV off."}, "notes": ["Only the nearest neighbours are listed, so longer bonds may be left out.", "The remaining notes are on the crystal's structure and ground state.", "The gap in r²SCAN is typically 20 to 30% too narrow, by our tests."], "caution": "Some of these results are doubtful; see the notes after them.", "structure": {"cell": {"a": 10.088, "b": 7.825, "c": 18.704, "beta": 92.82}, "sites": [["Na", "8f", 0.157, 0.2775, 0.0764], ["Ca", "4e", 0, 0.3928, 0.25], ["Ca", "8f", 0.0879, 0.2595, 0.5975], ["H", "8f", 0.1523, 0.0551, 0.423], ["B", "4e", 0, 0.8067, 0.25], ["B", "8f", 0.1658, 0.0137, 0.8175], ["B", "8f", 0.2397, 0.2694, 0.7496], ["S", "8f", 0.1376, 0.477, 0.4223], ["Cl", "4a", 0, 0, 0], ["O", "8f", 0.0128, 0.4548, 0.3759], ["O", "8f", 0.0397, 0.1017, 0.8151], ["O", "8f", 0.1105, 0.3114, 0.7297], ["O", "8f", 0.1352, 0.345, 0.9499], ["O", "8f", 0.1383, 0.3542, 0.4809], ["O", "8f", 0.154, 0.1425, 0.2725], ["O", "8f", 0.22, 0.0338, 0.3891], ["O", "8f", 0.2291, 0.3709, 0.2096], ["O", "8f", 0.2471, 0.0446, 0.6223]], "relaxed_in": "r²SCAN", "starting_structure": "a calculated one from the Materials Project"}, "values": {"stable_charges": null, "transition_levels": null, "formation_energy_with_fermi_level_at_valence_band_top_eV": null, "formation_energy_with_fermi_level_in_mid_gap_eV": null}, "ground_state": {"method": "r²SCAN", "program": "our DFT code", "energy_above_hull_meV_per_atom": 0, "magnetic_order": "none"}, "notes_on_the_results": {"notes": ["Charges from +3 to −1 were calculated, in a supercell of 198 atoms whose images lie 10.1 Å apart. There, at one mean-value k-point, away from Γ, VASP relaxed 18 defect structures with PBEsol, and then, with r²SCAN, the best at each charge that the defect held. A relaxation stops, often at its first step in the second functional, once it is predicted to gain under 4 meV more in the first or 8 meV in the second, and that gain is counted. One that runs out of steps may have up to 50 meV left. The size correction (after Kumagai and Oba) uses a static permittivity of 6.8 to 7.9 by axis. Of three sites it is on the one that is lowest at a charge of −1, by 0.52 and 0.76 eV in PBEsol. Its other charges were started only there, and on another site its levels may differ. Of the nine sites that O has, only three were calculated.", "The band edges are HSE06's, by our DFT code, 7.5 eV apart. Aligned by the mean electrostatic potential, HSE06's valence-band top lies 0.85 eV below r²SCAN's, and its conduction-band bottom 0.30 eV above r²SCAN's, whose gap is 6.36 eV with the supercell's settings. Unless it is said below, a deep level stays put while those edges move, so its depth changes by that edge's shift.", "The defect's levels aren't settled, since at a charge of +3 and +1 a run didn't finish or didn't settle.", "The study goes on without counting those runs of the defect, so none of the numbers below is settled. That leaves no calculated state at a charge of +3, though one there may be stable. It may lie far lower, so any formation energy below may be far too high, and any charge beyond those that were calculated is a guess. As the Fermi level rises through the gap, the defect's charge goes from +2 to +1, then 0, then −1. (+2/+1) lies 0.56 eV above the valence-band top and 6.95 eV below the conduction-band bottom. (+1/0) lies 1.91 eV above the valence-band top and 5.59 eV below the conduction-band bottom. (0/−1) lies 2.73 eV above the valence-band top and 4.78 eV below the conduction-band bottom. A missing state could only deepen the acceptor level.", "At a charge of −1, it has 1 S at 1.48 Å, where O had 1 S at 1.48 Å. At a charge of 0, with one unpaired electron and 71% of the atoms' spin on one N, it has 1 S at 1.56 Å, where O had 1 S at 1.48 Å. At a charge of +1, it has 1 S at 1.60 Å, 1 Cl at 1.78 Å and 1 Ca at 2.44 Å, where O had 1 S at 1.48 Å and 1 Ca at 2.36 Å, and lies 0.4 Å off the site, and one Cl atom has moved 1.3 Å towards the defect's site. At a charge of +2, with one unpaired electron and 63% of the atoms' spin on one N, it has 1 Cl at 1.66 Å and 1 S at 1.70 Å, where O had 1 S at 1.48 Å, and lies 0.5 Å off the site, and one Cl atom has moved 1.4 Å towards the defect's site.", "Formation energy, not settled: 3.01 eV with the Fermi level in mid-gap (1.56 eV at the valence-band top and −0.75 eV at the conduction-band bottom), under the conditions of growth that favour the defect most, with chemical potentials, counted from the elements at 0 K, of −1.03 eV for N and −1.90 eV for O, in equilibrium with H₂ gas at 1000 K and 1 bar, N₂ gas at 1000 K and 1 bar, solid NaCl from the Materials Project, solid CaSO₄ from the Materials Project, solid Ca₂B₈O₁₃(OH)₂ from the Materials Project, solid Na₂Ca(SO₄)₂ from the Materials Project and solid Ca₂B₆O₁₁ from the Materials Project. Where the energy is below zero, the defect would form until it had moved the Fermi level.", "At a charge of 0 the defect can capture an electron from the conduction-band bottom, which frees 4.78 eV. Its luminescence isn't settled, since its levels aren't, so these numbers are only for information. The atoms then move, by 3.5 amu^½ Å in mass-weighted distance, and give 1.56 eV to phonons, so the emission peaks at 3.22 eV. Of that relaxation, 0.34 eV is the correction for the cell's size, mostly for the ions' polarisation beyond it. The motion and its forces are only those within the cell. By the forces that set off that motion, the phonons' mean energy is 89 meV, and so the Huang–Rhys factor is 18. That makes the band 0.88 eV wide at half its height in the cold, and 0.90 eV at 300 K. The two states' parabolas cross 1.7 eV up, which is the classical barrier to capture without light. Any error in HSE06's gap passes into these energies.", "At a charge of +1 at least one starting structure didn't settle, or rearranged the whole cell, and is left out."]}, "run_times": {"this_property": ["Our DFT code, r²SCAN single point (66 atoms, 16 k-points): 10 s on 16 vCPUs (AMD EPYC).", "Our DFT code, HSE06 single point with band energies (66 atoms, 9 k-points, bands at 1 k-point): 3.3 min on 16 vCPUs (AMD EPYC).", "Our DFT code, r²SCAN single point with band energies (66 atoms, 30 k-points, bands at 4 k-points): 13 s on 16 vCPUs (AMD EPYC).", "Our DFT code, r²SCAN DFPT Γ-point phonons, permittivity and Born charges with their ground state (66 atoms, 16 k-points, further k-points of its own for the field's response): 4.1 min on 16 vCPUs (AMD EPYC).", "pydefect, finite-size charge corrections, 19 runs: 2 to 5 s each on 4 vCPUs, summing to 64 s.", "Its runs, timed or not, include those on the perfect crystal, and any on an element, but not those behind its hull of competing phases."]}}